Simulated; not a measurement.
{"series": "Core levels after a step on α-cristobalite SiO₂(101) with 4.9 single silanols per nm²: first M(C₅H₅)₃ binds at O–H and loses Cp as CpH; and in this step O₃ adds across a C–C bond of the grafted group's Cp", "what_changes": "the central atom M", "about": "These values are gathered from the members' own records, and the series may have further members that aren't given here. A pair of members is compared in the methods that have both. The methods disagree on it if two put it in opposite orders, each by more than any stated margin, and it's otherwise too close to tell if one is within that margin. Signs are counted likewise. A percentage is null where the mean size is within the margin. Agreement between methods doesn't show that they're right.", "quantities": [{"quantity": "O 1s binding energy from the clean face's vacuum level, in eV", "methods_and_checks": ["Plane-wave PAW DFT in VASP 6.6.1, as the difference of total energies with and without a core hole, corrected on a surface for the hole's periodic images. Each functional takes the same structure, which r²SCAN+rVV10 in our DFT code relaxed, mostly from a learned potential's proposal. Each element's binding energies are tied to one measured line, so the functionals' agreement on their size shows little, and it's their changes between members that test them. The runs have a frozen core, and on our test molecules r²SCAN's 2p shifts of Al, Si, P and S were on average 6 to 7% larger than all-electron PySCF's, by up to 0.6 eV, and some metals' were off by as large a share or more. A small shift whose initial- and final-state parts nearly cancel can be off by a larger one. A member with unlike atoms of an element gives the sort that its note names. Unless the quantity names an element, that atom can be of another element from one member to the next, as the one that binds comes first. Outside metals each face has its own zero, its vacuum level, so a change of binding energy between faces includes that of their potentials, and spectra wouldn't show it as it stands. Members can differ in their site and coverage, and their own records have the known errors."], "members": [{"member": "La", "note": "1s of O in C10H10LaO3, bonded to O and C; its own record has a doubt; its sort is unchecked against measurements. Its energy was slow to settle, probably as electrons drifted into a level that the hole pulls down, so every functional's value may include some or all of that transfer.", "HSE06": 538.6, "PBEsol": 538.54}, {"member": "Sc", "note": "1s of O in C10H10O3Sc, bonded to 2 O; its own record has a doubt; its sort is unchecked against measurements. Its energy was slow to settle, probably as electrons drifted into a level that the hole pulls down, so every functional's value may include some or all of that transfer.", "r²SCAN": 539.58, "HSE06": 539.91, "PBEsol": 539.55}, {"member": "Y", "note": "1s of O in C10H10O3Y, bonded to O and C; its own record has a doubt; its sort is unchecked against measurements. Its energy was slow to settle, probably as electrons drifted into a level that the hole pulls down, so every functional's value may include some or all of that transfer.", "HSE06": 538.94, "PBEsol": 538.84}]}, {"quantity": "C 1s binding energy from the clean face's vacuum level, in eV", "methods_and_checks": ["Plane-wave PAW DFT in VASP 6.6.1, as the difference of total energies with and without a core hole, corrected on a surface for the hole's periodic images. Each functional takes the same structure, which r²SCAN+rVV10 in our DFT code relaxed, mostly from a learned potential's proposal. Each element's binding energies are tied to one measured line, so the functionals' agreement on their size shows little, and it's their changes between members that test them. The runs have a frozen core, and on our test molecules r²SCAN's 2p shifts of Al, Si, P and S were on average 6 to 7% larger than all-electron PySCF's, by up to 0.6 eV, and some metals' were off by as large a share or more. A small shift whose initial- and final-state parts nearly cancel can be off by a larger one. A member with unlike atoms of an element gives the sort that its note names. Unless the quantity names an element, that atom can be of another element from one member to the next, as the one that binds comes first. Outside metals each face has its own zero, its vacuum level, so a change of binding energy between faces includes that of their potentials, and spectra wouldn't show it as it stands. Members can differ in their site and coverage, and their own records have the known errors."], "members": [{"member": "La", "note": "1s of C in C10H10LaO3, bonded to H, 2 C and La; the mean of 1 at 288.50 and 5 at 289.25 in r²SCAN; its own record has a doubt; its sort is unchecked against measurements", "r²SCAN": 289.13, "HSE06": 289.2, "PBEsol": 289.22}, {"member": "Sc", "note": "1s of C in C10H10O3Sc, bonded to H, O and 2 C; its sort is unchecked against measurements", "r²SCAN": 291.67, "HSE06": 291.8, "PBEsol": 291.68}, {"member": "Y", "note": "1s of C in C10H10O3Y, bonded to H, O and 2 C; its sort is unchecked against measurements", "r²SCAN": 291.7, "HSE06": 291.85, "PBEsol": 291.7}], "agreement": {"margin": 0.1, "all methods": {"on_each_member's_sign": {"agree": 3, "disagree": 0}, "on_each_pair's_order": {"agree": 2, "disagree": 0, "too_close_to_tell": 1}}, "HSE06 against r²SCAN": {"on_each_member's_sign": {"agree": 3, "disagree": 0}, "on_each_pair's_order": {"agree": 2, "disagree": 0, "too_close_to_tell": 1}, "mean_difference": 0.117, "mean_absolute_difference_as_percent_of_the_mean_size": 0.0, "mean_absolute_difference_in_changes_between_members_as_percent_of_their_mean_size": 3.1}, "PBEsol against r²SCAN": {"on_each_member's_sign": {"agree": 3, "disagree": 0}, "on_each_pair's_order": {"agree": 2, "disagree": 0, "too_close_to_tell": 1}, "mean_difference": 0.0333, "mean_absolute_difference_as_percent_of_the_mean_size": 0.0, "mean_absolute_difference_in_changes_between_members_as_percent_of_their_mean_size": 3.5}}}, {"quantity": "shift from the substrate's own line, of a surface atom that the species has changed, in eV", "methods_and_checks": ["Plane-wave PAW DFT in VASP 6.6.1, as the difference of total energies with and without a core hole, corrected on a surface for the hole's periodic images. Each functional takes the same structure, which r²SCAN+rVV10 in our DFT code relaxed, mostly from a learned potential's proposal. Each element's binding energies are tied to one measured line, so the functionals' agreement on their size shows little, and it's their changes between members that test them. The runs have a frozen core, and on our test molecules r²SCAN's 2p shifts of Al, Si, P and S were on average 6 to 7% larger than all-electron PySCF's, by up to 0.6 eV, and some metals' were off by as large a share or more. A small shift whose initial- and final-state parts nearly cancel can be off by a larger one. A member with unlike atoms of an element gives the sort that its note names. Unless the quantity names an element, that atom can be of another element from one member to the next, as the one that binds comes first. Outside metals each face has its own zero, its vacuum level, so a change of binding energy between faces includes that of their potentials, and spectra wouldn't show it as it stands. Members can differ in their site and coverage, and their own records have the known errors."], "members": [{"member": "La", "note": "1s of surface O bonded to Si, and to La of the species; its own record has a doubt; its sort is unchecked against measurements", "r²SCAN": -2.29, "HSE06": -2.33, "PBEsol": -2.15}, {"member": "Sc", "note": "1s of surface O bonded to Si, and to Sc of the species; its sort is unchecked against measurements", "r²SCAN": -1.96, "HSE06": -1.99, "PBEsol": -1.86}, {"member": "Y", "note": "1s of surface O bonded to Si, and to Y of the species; its sort is unchecked against measurements", "r²SCAN": -1.87, "HSE06": -1.9, "PBEsol": -1.79}], "agreement": {"margin": 0.1, "all methods": {"on_each_member's_sign": {"agree": 3, "disagree": 0}, "on_each_pair's_order": {"agree": 2, "disagree": 0, "too_close_to_tell": 1}}, "HSE06 against r²SCAN": {"on_each_member's_sign": {"agree": 3, "disagree": 0}, "on_each_pair's_order": {"agree": 2, "disagree": 0, "too_close_to_tell": 1}, "mean_difference": -0.0333, "mean_absolute_difference_as_percent_of_the_mean_size": 1.6, "mean_absolute_difference_in_changes_between_members_as_percent_of_their_mean_size": 2.4}, "PBEsol against r²SCAN": {"on_each_member's_sign": {"agree": 3, "disagree": 0}, "on_each_pair's_order": {"agree": 2, "disagree": 0, "too_close_to_tell": 1}, "mean_difference": 0.107, "mean_absolute_difference_as_percent_of_the_mean_size": 5.2, "mean_absolute_difference_in_changes_between_members_as_percent_of_their_mean_size": 14.3}}}]}